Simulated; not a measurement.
{"formula": "LaMg7Al5", "space_group": "Imm2", "property": "orbital make-up of the electronic states", "method": {"name": "r²SCAN, with Löwdin's projections of the states", "program": "our DFT code", "known_error": "In our tests on 61 crystals, our DFT code and VASP agreed within 0.05 eV on a centre and 1 point on a share nine times in ten, but another choice of orbitals often changes a share by 10 to 60% of itself, and typically moves a centre by 0.1 eV, or by 0.3 for an early metal's d and 0.7 for a metal's p."}, "notes": ["Our DFT code projects the states on free atoms' orbitals, made orthogonal by Löwdin's method, and our own script averages over energy, so counts and shares are approximate.", "A shell's centre is the mean energy of the middle 80% of its filled states, over all its element's atoms, and its marks are the means around their 10% and 90% points. Its count includes its share of the bonds, so a formally empty shell has one too.", "Energies are from the Fermi level, and states are counted down to −12 eV, or −17 for La 5d and Al 3p. A shell may have gaps between its marks, so its centre is a mean and needn't be a level. Weight in a distant band can pull a mark far out, and the centre too.", "Densities of states are of both spins, and are converged to about 5%, except beside narrow peaks and in dips. Those at the Fermi level are averaged over about 0.1 eV, so beside a steep edge they take in its tail.", "The d shell of La is wide enough to take in part of the neighbours' states, so its weight in the filled states and at the Fermi level can be too high.", "The f shell of La is empty in the free atom, so its count is mixed in from other states, and its weight in the filled states and at the Fermi level depends much on the projection."], "caution": "Some of these results are doubtful; see the notes after them.", "values": {"filled_shells": {"La 5d": {"electrons_per_atom": 2.8, "centre_eV": -1.85, "lower_mark_eV": -4.8, "upper_mark_eV": -0.4}, "La 4f": {"electrons_per_atom": 0.2, "centre_eV": -0.95, "lower_mark_eV": -3.2, "upper_mark_eV": -0.1}, "Al 3p": {"electrons_per_atom": 2.9, "centre_eV": -3.14, "lower_mark_eV": -6.4, "upper_mark_eV": -0.8}}, "states_at_the_fermi_level_per_eV_per_atom": 0.4, "mean_states_per_eV_per_atom_in_ranges_from_the_fermi_level": {"−1.5 to 0 eV": 0.39, "−0.3 to 0 eV": 0.41, "0 to 0.3 eV": 0.38, "0 to 1.5 eV": 0.5}, "shares_at_the_fermi_level_percent": {"Al 3p": 36, "La 5d": 15, "La 4f": 3, "the rest": 46}, "states_at_the_fermi_level_per_eV_per_atom_of_its_element": {"La 5d": 0.78, "La 4f": 0.17, "Al 3p": 0.37}}, "structure": {"cell": {"a": 5.615, "b": 9.818, "c": 9.871}, "sites": [["La", "2a", 0, 0, 0], ["Mg", "2a", 0, 0, 0.3439], ["Mg", "2a", 0, 0, 0.6417], ["Mg", "2b", 0, 0.5, 0.2696], ["Mg", "4d", 0, 0.2897, 0.4904], ["Mg", "4d", 0, 0.3517, 0.9882], ["Al", "2b", 0, 0.5, 0.7066], ["Al", "8e", 0.2496, 0.2443, 0.2394]], "relaxed_in": "r²SCAN", "starting_structure": "a calculated one from the Alexandria database"}, "ground_state": {"method": "r²SCAN", "program": "our DFT code", "energy_above_hull_meV_per_atom": 26, "magnetic_order": "none"}, "notes_on_the_results": {"notes": ["Within 1.5 eV of the Fermi level the density of states, per eV and atom and averaged over about 0.1 eV, is highest (0.73) at the upper end of that range. Within 1.5 eV of the Fermi level it is lowest (0.33) at −0.60 eV.", "The rest of the states lies in shells that aren't named, such as most elements' outer s, or in no orbital, as between the atoms. At the Fermi level it is so large that the named shells are a poor description. Most metals' empty p shells aren't projected on, so their neighbours' counts and shares take in part of that weight."]}, "run_times": {"this_property": ["Our DFT code, r²SCAN single point with density of states (13 atoms, 7×7×7 k-mesh, 14×14×14 k-mesh for the density of states): 76 s on 16 vCPUs (AMD EPYC)."]}}